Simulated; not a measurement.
{"formula": "Pd9BiSb2", "space_group": "P4/mmm", "property": "Bader charges", "method": {"name": "r²SCAN, with Bader's analysis of the density", "program": "our DFT code", "known_error": "In our tests on over 100 crystals, our DFT code's and VASP's mean charges of an element differed by 0.01 e in the median, and by about 0.3 e at most, in perchlorates, where our DFT code's match a calculation with all the electrons."}, "notes": ["A Bader charge is not an oxidation state: in a salt it's usually smaller, and in an alloy it also counts how the atoms share the space.", "Our own script averages the atoms' charges, and gives any maximum of the density on a bond between two like atoms of a non-metal or metalloid to those atoms.", "Electrons between the atoms, as in an electride, count as an atom's unless the density has a maximum there.", "The values leave out spin–orbit coupling."], "values": {"mean_charges_e": {"Pd": -0.21, "Bi": 0.63, "Sb": 0.61}, "mean_basin_volumes_Å3": {"Pd": 16.2, "Bi": 19.1, "Sb": 17.4}}, "structure": {"cell": {"a": 4.054, "c": 12.134}, "sites": [["Pd", "1a", 0, 0, 0], ["Pd", "2e", 0, 0.5, 0.5], ["Pd", "2g", 0, 0, 0.3369], ["Pd", "4i", 0, 0.5, 0.1742], ["Bi", "1c", 0.5, 0.5, 0], ["Sb", "2h", 0.5, 0.5, 0.3356]], "relaxed_in": "r²SCAN", "starting_structure": "a calculated one from the Alexandria database"}, "ground_state": {"method": "r²SCAN", "program": "our DFT code", "energy_above_hull_meV_per_atom": 61, "magnetic_order": "none"}, "run_times": {"this_property": ["Our DFT code, r²SCAN single point with Bader charges (12 atoms, 432 k-points): 32 s on 4 vCPUs (AMD EPYC)."]}}